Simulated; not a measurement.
{"formula": "SrMn7O12", "space_group": "Im-3", "property": "pair of antisites", "of": {"defect": "Mn and Sr on each other's sites", "charge": 0}, "method": {"name": "r²SCAN+U (U = 1.7 eV on Mn) supercell, relaxed in a fixed cell", "program": "dft", "known_error": "It wasn't checked against measurement; in our tests larger cells changed it by up to 0.52 eV, and may change it by more where the two atoms aren't neighbours or leave their sites."}, "notes": ["Two nearby atoms of unlike elements, from among Mn and Sr, were exchanged in a ferromagnetic supercell of 80 atoms that repeats every 10.5 Å, and all atoms were relaxed in the fixed cell.", "An element's sites are numbered in the order in which the structure lists them.", "The remaining notes are on the crystal's structure and ground state.", "r²SCAN+U can choose the wrong magnetic order, or give one to a crystal that really has none."], "caution": "Some of these results are doubtful; see the notes after them.", "values": {"energy_to_exchange_two_nearby_atoms_eV": 3.24}, "structure": {"cell": {"a": 7.426}, "sites": [["Sr", "2a", 0, 0, 0], ["Mn", "6b", 0, 0.5, 0.5], ["Mn", "8c", 0.25, 0.25, 0.25], ["O", "24g", 0, 0.1799, 0.3116]], "relaxed_in": "r²SCAN+U (U = 1.7 eV on Mn)", "starting_structure": "a calculated one from the Materials Project"}, "ground_state": {"method": "r²SCAN+U", "program": "dft", "energy_above_hull_meV_per_atom": 0, "magnetic_order": "ferromagnetic", "kind_of_order_is_decided_in_this_method": false}, "notes_on_the_results": {"notes": ["The cheapest pair is Mn1–Sr (3.71 Å), whose exchange takes 3.24 eV.", "The mean distance to the atoms that were nearest to each site goes from 1.93 to 2.33 Å with Sr on Mn1's site (4 O) and from 2.67 to 2.63 Å with Mn on Sr's site (12 O, which end at 2.18 to 2.78 Å). Those atoms are each site's nearest before the swap, and needn't be so afterwards. The distances that shorten by 0.4 Å or more, to under 3.6 Å, are 2 Mn–O from 2.67 to 2.18 Å.", "The exchanged atoms' moments: Mn −4.3 μB, against +3.5 on its own site. Each is counted in a sphere whose size follows the atom's shortest bond, so part of a change can come from that. It changes the crystal's net moment by −10.00 μB.", "With a U, electrons can settle in several states. Those beside the swap weren't fully searched, and no start moved an electron between atoms, so a lower state may have been missed.", "A learned potential (PET-OMat) gave DFT its first guess, and found no other low minimum by pushing the atoms around this pair, leaving aside any in which it goes back. A further pair was relaxed only with that potential, which puts Mn2–Sr (3.22 Å) higher, though it can misrank them.", "The remaining notes are on the crystal's structure and ground state.", "The Mn ions lie on a symmetry axis and, by a rough count from the net moment, may have their d level partly filled, and no run started from a Jahn–Teller distortion that alternates from ion to ion. So r²SCAN+U could have missed a gap that needs such a distortion, or an order of the orbitals or charges.", "The ground state's Fermi level lies about 1.0 eV above a gap of about 0.4 eV, with 3 electrons between them for every 20 atoms.", "The crystal comes out as a metal with its U, which suits insulators: a U favours moments, and an order of charges or orbitals that would open a gap can be missed."]}, "run_times": {"this_property": ["The learned potential PET-OMat, relaxations of a supercell with an antisite pair (80 atoms, 2 defect positions): 95 s on 16 vCPUs (AMD EPYC).", "r²SCAN+U relaxation in a fixed cell, 3 runs (80 atoms, 3×3×3 k-mesh, spin-polarised): from 99 s (4 steps) to 3.0 min (6 steps) on 16 vCPUs (AMD EPYC), summing to 6.9 min.", "r²SCAN+U single point, 3 runs (spin-polarised): from 20 s (20 atoms, 864 k-points) to 6.8 min (80 atoms, 6×6×6 k-mesh) on 16 vCPUs, summing to 8.6 min.", "r²SCAN+U single point (20 atoms, 108 k-points, spin-polarised): 17 s on 4 vCPUs (AMD EPYC).", "Together these used 4.6 vCPU-hours.", "Its runs, timed or not, include those on the perfect crystal."]}}